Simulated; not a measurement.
{"formula": "AgCoAsO4", "space_group": "I-4", "property": "band gap", "method": {"name": "HSE06, without phonons or spin–orbit coupling", "program": "dft", "known_error": "In our tests on 44 magnetic insulators of 3d metals, HSE06 missed the measured gap, mostly an edge of absorption, by 0.7 eV on average, and was usually too wide."}, "notes": ["The least direct gap is taken within one spin.", "Excitations within a partly filled d shell can absorb light far below this gap.", "Coordinates of k are in the reciprocal axes of the conventional cell.", "The remaining notes are on the crystal's structure and ground state.", "r²SCAN+U can choose the wrong magnetic order, or give one to a crystal that really has none."], "caution": "The crystal's structure or ground state is in some doubt; see the notes after the results.", "structure": {"cell": {"a": 5.338, "c": 7.539}, "sites": [["Ag", "2a", 0, 0, 0], ["Co", "2b", 0, 0, 0.5], ["As", "2c", 0, 0.5, 0.25], ["O", "8g", 0.1535, 0.2845, 0.3741]], "relaxed_in": "r²SCAN+U (U = 2.3 eV on Co)", "starting_structure": "a calculated one from the Alexandria database"}, "values": {"band_gap_eV": 2.75, "gap_type": "between opposite spins", "valence_top_at": "zone-boundary point k = (0.5, 0.5, 0.5)", "conduction_bottom_at": "Γ", "least_direct_gap_eV": 3.23, "least_direct_gap_at": "Γ", "sizes_of_the_largest_moments_within_atomic_spheres_μB": {"Co": 2.54}}, "ground_state": {"method": "r²SCAN+U", "program": "dft", "energy_above_hull_meV_per_atom": 29, "band_gap_eV": 1.63, "magnetic_order": "ferromagnetic", "kind_of_order_is_decided_in_this_method": false}, "notes_on_the_results": {"notes": ["The valence top is in the minority spin, and the conduction bottom in the other.", "The remaining notes are on the crystal's structure and ground state.", "The magnetic order is undecided, since the lowest states are too close to rank with confidence.", "The gap depends on the order: in r²SCAN+U and on the same k-points, another state, with opposed spins and no net moment, has a gap that is 0.10 eV wider."]}, "run_times": {"this_property": ["HSE06 single point with band energies (7 atoms, 4×4×4 k-mesh, bands at 1 k-point, spin-polarised): 20 s on 16 vCPUs (AMD EPYC)."]}}